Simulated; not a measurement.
{"material": "amorphous Ti₃₀Zr₂₈Si₂₆Nb₁₆ oxide", "family": "amorphous high-κ oxides", "design": {"base": "Zr", "second": "Ti", "second_percent": 30, "third": "Nb", "third_percent": 16, "fourth": "Si", "fourth_percent": 26, "nitrogen": 0}, "nominal_atomic_percent": {"Nb": 5.19, "O": 67.53, "Si": 8.44, "Ti": 9.74, "Zr": 9.09}, "method": "One cell of this glass, which learned potentials quenched from the melt and DFT then relaxed. One cell's values scatter about the glass's. Springs kept the hot anions from pairing. So fast a quench leaves more disorder than a real glass has, and the composition may really crystallise or unmix. VASP then calculated the cells in r²SCAN+rVV10 at one k-point, without spin. A cell counts as relaxed if no force is over 0.15 eV/Å. A learned potential proposes how the ions follow a strain or a field, and directions in which it slides are pinned. That can leave one cell's modulus a fifth too high. The moduli are Voigt's averages, an upper bound. Neighbours are counted within 1.32 times the cation's usual distance to its three nearest anions, and their means are over the cations. The mean bond length averages each kind of bond's median. The formation energy is from the elements' crystals and molecules, whose runs had their own cutoff and k-meshes, with no correction. The electrons' responses are plain r²SCAN's. The spectrum is of independent electrons on a finer mesh, with the empty bands raised by HSE06's shift. Tauc's line is fitted where α is 30,000 to 200,000 per cm, and no gap is given where it ends well below the cells' lowest transitions. The index is at 633 nm, from ε∞ in a finite field, with that spectrum's dispersion.", "check_against_measurements": {"summary": "Against measurements on dense films and bulk glasses of oxides and oxynitrides, this method's mean error, and its root-mean-square error in a change, were: density 1% low and 5% (45 cases); Young's modulus 18% low and 21% (29 cases); index 1% high and 3% (34 cases); dielectric constant κ 3% low and 37% (76 cases); Tauc gap 13% low and 23% (31 cases, and 1 with no value). Over amorphous materials of all sorts, they were 1% high and 2% for 50 bond lengths, and 1% high and 13% for 53 coordination numbers. No formation energy or thermal conductivity was compared.", "properties": {"density": {"bar": "met", "least_change_taken_as_resolved": "12%"}, "Young's modulus": {"bar": "missed, with an error in a change of 21% (23% among films), against a bar of 11% and 64% for predicting no change", "least_change_taken_as_resolved": "26%"}, "refractive index": {"bar": "missed, with an error in a change of 4.1% among films, against a bar of 3.5% and 19% for predicting no change", "least_change_taken_as_resolved": "7%"}, "dielectric constant κ": {"bar": "missed, with an error in a change of 37% (45% among films), against a bar of 15% and 90% for predicting no change", "least_change_taken_as_resolved": "57%"}, "Tauc gap": {"bar": "missed, with an error in a change of 23%, against a bar of 9% and 39% for predicting no change", "least_change_taken_as_resolved": "26%"}, "mean bond length": {"bar": "missed, with an error in a change of 2.7% among films, against a bar of 2% and 22% for predicting no change", "least_change_taken_as_resolved": "4%"}, "mean coordination number": {"bar": "missed, with an error in a change of 13% (15% among films), against a bar of 10% and 69% for predicting no change", "least_change_taken_as_resolved": "17%"}}}, "atoms_in_the_cell": {"Nb": 6, "O": 67, "Si": 8, "Ti": 9, "Zr": 9}, "density_g_per_cm3": 4.079, "youngs_modulus_gpa": 102.26, "mean_coordination": 5.531, "mean_bond_length_angstrom": 1.957, "formation_energy_ev_per_atom": -3.195, "bulk_modulus_gpa": 62.86, "shear_modulus_gpa": 41.608, "failures": [], "structure_from_the_learned_potential": {"cubic_cell_side_angstrom": 10.852, "positions_angstrom": {"Nb": [[4.57, 6.151, 10.324], [6.602, 9.065, 4.45], [0.062, 4.45, 6.316], [0.05, 10.704, 2.586], [8.444, 0.977, 5.109], [3.521, 1.011, 1.93]], "O": [[10.302, 3.922, 2.536], [4.359, 3.831, 7.046], [1.137, 6.682, 10.192], [0.123, 6.452, 2.249], [8.91, 4.855, 6.399], [10.374, 0.736, 4.133], [7.427, 8.199, 5.803], [10.285, 1.35, 1.461], [10.729, 6.348, 7.651], [1.057, 8.47, 0.888], [6.498, 7.709, 3.21], [1.59, 7.56, 5.976], [2.606, 1.946, 6.064], [4.889, 9.662, 5.014], [6.389, 4.672, 5.647], [5.013, 2.184, 0.853], [7.844, 10.44, 3.869], [8.378, 10.783, 8.864], [3.187, 9.989, 9.553], [1.118, 8.392, 8.501], [4.892, 7.212, 8.885], [3.059, 2.284, 8.775], [4.719, 1.173, 6.983], [9.826, 8.072, 10.401], [6.831, 8.82, 10.609], [8.587, 5.695, 3.439], [3.083, 5.129, 9.309], [10.796, 2.707, 5.903], [2.911, 8.057, 3.275], [1.474, 0.202, 7.727], [2.149, 10.451, 5.107], [5.138, 4.213, 10.22], [8.74, 5.583, 9.979], [1.106, 3.857, 10.35], [4.201, 6.185, 5.55], [2.509, 5.637, 3.417], [3.052, 2.941, 2.035], [10.37, 4.103, 8.478], [5.657, 0.364, 9.896], [1.681, 4.686, 7.13], [3.256, 5.227, 0.973], [9.57, 9.926, 1.253], [10.586, 8.93, 3.201], [6.456, 6.214, 0.134], [6.951, 2.422, 9.24], [7.613, 2.422, 6.547], [7.161, 10.833, 6.191], [9.622, 0.306, 6.458], [0.099, 5.366, 4.664], [0.417, 10.113, 10.091], [5.454, 5.305, 2.642], [8.399, 7.273, 1.457], [7.279, 4.731, 8.119], [3.884, 7.652, 0.443], [9.203, 2.982, 10.619], [7.559, 4.22, 1.43], [6.145, 9.619, 8.031], [1.905, 0.025, 2.339], [8.164, 2.365, 3.859], [2.555, 1.357, 0.182], [8.16, 7.529, 8.43], [4.199, 3.785, 4.469], [10.082, 8.663, 6.666], [7.554, 1.105, 0.867], [5.019, 10.701, 1.447], [0.075, 1.585, 9.498], [4.062, 1.095, 3.745]], "Si": [[7.495, 4.042, 6.624], [0.492, 7.823, 7.134], [10.184, 5.368, 3.213], [10.59, 3.125, 9.779], [4.767, 4.661, 5.704], [3.615, 2.402, 7.258], [0.59, 8.364, 10.081], [5.977, 0.895, 0.543]], "Ti": [[8.865, 5.856, 8.229], [1.9, 0.35, 9.463], [10.058, 8.097, 1.633], [7.929, 7.484, 10.461], [2.787, 7.004, 4.703], [7.119, 6.026, 2.354], [3.843, 4.45, 2.83], [1.321, 5.291, 9.027], [3.766, 0.29, 5.322]], "Zr": [[3.293, 3.297, 10.655], [8.305, 9.357, 7.288], [7.204, 4.093, 10.231], [0.797, 0.784, 6.037], [2.283, 6.978, 1.66], [9.471, 0.423, 10.509], [8.815, 2.74, 2.006], [6.544, 0.91, 8.06], [5.049, 9.188, 9.593]]}}, "structure_relaxed_by_dft": {"cubic_cell_side_angstrom": 10.813, "positions_angstrom": {"Nb": [[4.55, 6.116, 10.294], [6.549, 9.037, 4.389], [0.068, 4.43, 6.286], [0.054, 10.661, 2.57], [8.367, 0.987, 5.076], [3.526, 0.994, 1.948]], "O": [[10.293, 3.898, 2.521], [4.349, 3.817, 7.051], [1.16, 6.67, 10.179], [0.144, 6.432, 2.234], [8.885, 4.836, 6.378], [10.31, 0.738, 4.097], [7.424, 8.163, 5.709], [10.27, 1.338, 1.432], [10.696, 6.334, 7.603], [1.058, 8.475, 0.9], [6.444, 7.685, 3.142], [1.622, 7.542, 5.95], [2.556, 1.957, 6.048], [4.82, 9.55, 5.009], [6.364, 4.642, 5.612], [5.009, 2.162, 0.879], [7.757, 10.434, 3.803], [8.349, 10.73, 8.807], [3.17, 9.939, 9.515], [1.14, 8.353, 8.468], [4.885, 7.152, 8.84], [3.019, 2.253, 8.758], [4.681, 1.166, 6.966], [9.798, 8.051, 10.357], [6.805, 8.795, 10.582], [8.566, 5.689, 3.409], [3.084, 5.106, 9.279], [10.711, 2.689, 5.866], [2.939, 8.109, 3.225], [1.452, 0.174, 7.681], [2.13, 10.415, 5.058], [5.116, 4.184, 10.218], [8.711, 5.579, 9.951], [1.099, 3.845, 10.314], [4.215, 6.192, 5.571], [2.527, 5.696, 3.442], [3.042, 2.926, 2.041], [10.317, 4.104, 8.447], [5.619, 0.342, 9.867], [1.685, 4.65, 7.135], [3.226, 5.212, 0.977], [9.531, 9.887, 1.256], [10.516, 8.892, 3.218], [6.442, 6.187, 0.166], [6.917, 2.39, 9.239], [7.565, 2.404, 6.548], [7.086, 10.782, 6.139], [9.545, 0.314, 6.417], [0.11, 5.35, 4.645], [0.426, 10.089, 10.045], [5.417, 5.268, 2.635], [8.389, 7.229, 1.43], [7.248, 4.708, 8.1], [3.902, 7.649, 0.434], [9.166, 2.978, 10.586], [7.528, 4.186, 1.441], [6.121, 9.561, 7.992], [1.913, 0.03, 2.363], [8.112, 2.399, 3.863], [2.561, 1.326, 0.199], [8.141, 7.505, 8.38], [4.134, 3.785, 4.488], [10.076, 8.664, 6.618], [7.547, 1.082, 0.866], [5.024, 10.641, 1.476], [0.065, 1.582, 9.434], [4.096, 1.089, 3.763]], "Si": [[7.466, 4.025, 6.601], [0.512, 7.809, 7.092], [10.162, 5.348, 3.194], [10.545, 3.118, 9.74], [4.743, 4.657, 5.708], [3.576, 2.395, 7.238], [0.603, 8.348, 10.047], [5.967, 0.87, 0.55]], "Ti": [[8.852, 5.834, 8.197], [1.906, 0.369, 9.412], [10.032, 8.064, 1.641], [7.912, 7.462, 10.417], [2.861, 7.079, 4.687], [7.09, 6.001, 2.317], [3.815, 4.444, 2.844], [1.328, 5.28, 8.993], [3.757, 0.257, 5.31]], "Zr": [[3.273, 3.276, 10.653], [8.264, 9.311, 7.221], [7.176, 4.066, 10.206], [0.769, 0.775, 5.999], [2.299, 6.987, 1.664], [9.434, 0.404, 10.454], [8.799, 2.715, 2.01], [6.512, 0.89, 8.033], [5.019, 9.13, 9.561]]}}, "run_times": ["melt and quench on the learned potential PET-MAD-S 1.6 (with VASP's single points, to correct its pressure), 6 runs (98 to 102 atoms): 8,837 to 13,035 s each on 4 vCPUs (AMD EPYC).", "r²SCAN+rVV10 relaxation in VASP, 6 runs (98 to 102 atoms): 673 to 1,395 s each on 16 vCPUs (AMD EPYC).", "r²SCAN response to a field in VASP, 4 runs (98 to 102 atoms): 2,240 to 3,496 s each on 16 vCPUs (AMD EPYC).", "r²SCAN+rVV10 force constants in VASP, 4 runs (98 to 102 atoms): 668 to 1,092 s each on 16 vCPUs (AMD EPYC, Intel Xeon).", "r²SCAN+rVV10 elastic constants in VASP, 6 runs (98 to 102 atoms): 707 to 1,842 s each on 16 vCPUs (AMD EPYC).", "HSE06 levels in VASP, 4 runs (98 to 102 atoms): 132 to 309 s each on 16 vCPUs (AMD EPYC).", "r²SCAN optical spectrum in VASP, 4 runs (98 to 102 atoms): 646 to 1,004 s each on 16 vCPUs (AMD EPYC).", "r²SCAN response to a field in VASP (again, by damped steps, as the Born charges had missed their sum rule) (98 atoms): 5,929 s on 16 vCPUs (AMD EPYC)."]}